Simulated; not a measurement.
{"formula": "MoMnIr2", "space_group": "P4/mmm", "property": "relaxed structure and formation energy", "method": {"name": "r²SCAN", "program": "dft", "known_error": "On magnetic metals in our tests, it missed measured formation enthalpies by 0.08 eV per atom and volumes by 2% on average. Its competing phases and elements may have used any of our builds. Put on one zero, their energies agreed within 0.13 meV per atom in nine of ten, but about one magnetic run in fifty ended in another state."}, "notes": ["A learned potential took the relaxation's first steps, and DFT finished it. No distortion of lower symmetry was looked for, except any that an order of spins or orbitals brings, so the crystal may be unstable against one.", "The values with spin–orbit coupling rest on a further run, with no atom moved and the spins started along c. All the others leave it out.", "The hull is built from a list of measured and predicted phases of these elements, in the same method. Most of those were relaxed by a learned potential and then loosely by DFT, which in a few left the potential's cell as it was.", "In our tests the cohesive energies of 22 transition metals missed by 0.4 eV per atom on average, and a compound carries its elements' errors in proportion.", "The states at the Fermi level are averaged over about 0.1 eV.", "The formation energy is relative to bcc Mo, antiferromagnetic δ-Mn (lower in r²SCAN than its usual form) and fcc Ir.", "Our list of phases has no other structure of this formula, so none was compared.", "r²SCAN can give a metal moments that are too large, or that the real one lacks, and can choose the wrong order."], "values": {"formation_energy_eV_per_atom": -0.277, "energy_above_hull_meV_per_atom": 128, "cohesive_energy_eV_per_atom": 6.05, "band_gap_eV": 0.0, "states_at_fermi_level_per_eV_per_atom": 0.61, "unenhanced_sommerfeld_coefficient_mJ_per_K2_per_mol_of_atoms": 1.44, "density_g_per_cm3": 15.76, "volume_Å3_per_atom": 14.1, "magnetic_order": "ferrimagnetic", "kind_of_order_is_decided_in_this_method": true, "net_moment_μB_per_formula_unit": 1.42, "formation_energy_with_spin_orbit_eV_per_atom": -0.279, "band_gap_with_spin_orbit_eV": 0.0, "states_at_fermi_level_with_spin_orbit_per_eV_per_atom": 0.63, "dimensions_of_bonding": 3, "is_polar": false, "nearest_neighbours_Å": {"Mn–Ir": 2.7, "Mo–Ir": 2.7}, "neighbours": {"Mo": "8 Ir at 2.70 Å and 4 Mn at 2.73 Å [cuboctahedron]", "Mn": "8 Ir at 2.70 Å and 4 Mo at 2.73 Å [cuboctahedron]", "Ir": "4 Mo at 2.70 Å, 4 Mn at 2.70 Å and 4 Ir at 2.73 Å [cuboctahedron]"}, "shortest_distances_of_other_pairs_Å": {"Mo–Mo": 3.78, "Mn–Mn": 3.78}, "lowest_mixture_of_other_formulas": [{"formula": "MnIr", "space_group": "P4/mmm", "share_of_atoms": 0.5, "formation_energy_eV_per_atom": -0.471, "structure_is_by_analogy": true}, {"formula": "MoIr", "space_group": "Pmma", "share_of_atoms": 0.5, "formation_energy_eV_per_atom": -0.34, "structure_is_from": "the Materials Project"}], "energy_above_that_mixture_meV_per_atom": 128}, "structure": {"cell": {"a": 3.863, "c": 3.78}, "sites": [["Mo", "1a", 0, 0, 0], ["Mn", "1c", 0.5, 0.5, 0], ["Ir", "2e", 0, 0.5, 0.5]], "relaxed_in": "r²SCAN", "before_relaxation": {"source": "a calculated one from the Alexandria database", "space_group": "P4/mmm", "cell": {"a": 3.851, "c": 3.815}, "sites": [["Mo", "1a", 0, 0, 0], ["Mn", "1c", 0.5, 0.5, 0], ["Ir", "2e", 0, 0.5, 0.5]]}}, "run_times": {"relaxation_and_ground_state": ["The learned potential PET-OMat, first guess at the structure, which DFT may not use (4 atoms): 9 s on 4 vCPUs (AMD EPYC).", "r²SCAN single point, 2 runs (4 atoms, spin-polarised): 10 s (150 k-points) and 18 s (588 k-points, light settings) on 4 vCPUs (Intel Xeon).", "r²SCAN relaxation (4 atoms, 686 k-points, spin-polarised, 6 steps): 18 s on 4 vCPUs (Intel Xeon).", "r²SCAN relaxation, 3 runs (spin-polarised): from 11 s (8 atoms, 320 k-points, 5 steps) to 22 s (16 atoms, 196 k-points, 4 steps) on 16 vCPUs (AMD EPYC), summing to 48 s.", "r²SCAN single point, 13 runs: from 7 s (4 atoms, 588 k-points, light settings) to 60 s (16 atoms, 196 k-points, spin-polarised, light settings) on 4 vCPUs (Intel Xeon), summing to 4.8 min.", "r²SCAN single point (16 atoms, 392 k-points, spin-polarised): 20 s on 16 vCPUs (AMD EPYC).", "r²SCAN single point with band energies (4 atoms, 3,456 k-points, bands at 322 k-points, spin-polarised): 10 s on 16 vCPUs (AMD EPYC).", "r²SCAN single point with density of states (4 atoms, 2,662 k-points, spin-polarised): 52 s on 4 vCPUs (Intel Xeon).", "r²SCAN+SOC single point with density of states (4 atoms, 2,662 k-points): 21 s on 16 vCPUs (AMD EPYC).", "Together these used 53 vCPU-minutes."]}}